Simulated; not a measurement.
{"formula": "SnS2", "space_group": "P-3m1", "property": "the electronic and static permittivities, Born charges and optical vibrations at Γ", "method": {"name": "the dielectric response, starting from the crystal as relaxed in HSE06+D3", "program": "our DFT code", "run_in": "HSE06+D3", "as_run": ["Our DFT code calculated the response to a field and the vibrations at Γ by perturbation theory in HSE06+D3, for the relaxed crystal."], "by_quantity": ["birefringence: HSE06+D3, of the electrons alone, at long wavelengths; in size", "refractive index: HSE06+D3, of the electrons alone, at long wavelengths"], "in_general": "Perturbation theory gives the electronic permittivity and, except in most magnets, the Born charges. Where it can't take the ground state's functional, another stands in. Harmonic vibrations give the ions' part. Against measurements, r²SCAN's electronic permittivity was typically 5% off (HSE06's 2%), at worst 31% high or 66% low, and the top frequency 3%. Across 120 crystals, r²SCAN's static permittivity was typically 4% off below 20, and 21% above. Our DFT code gives the electrons' response and force constants. A repeat uses VASP. Our own scripts take slopes where runs give only forces or Berry phases, impose symmetry and sum rules, find the modes, and apply Gonze and Lee's formulas."}, "notes": ["Our DFT code calculated the response to a field and the vibrations at Γ by perturbation theory in HSE06+D3, for the relaxed crystal."], "structure": {"cell": {"a": 3.629, "c": 5.729}, "sites": [["Sn", "1a", 0, 0, 0], ["S", "2d", "1/3", "2/3", 0.2528]], "relaxed_in": "HSE06+D3", "starting_structure": "a measured one from the Crystallography Open Database"}, "values": {"electronic_permittivity": 6.8, "static_permittivity": 13.3, "refractive_index": 2.607, "birefringence": 0.385, "lowest_optical_vibration_at_Γ_in_cm⁻¹": 218, "highest_vibration_at_Γ_without_the_longitudinal_shift_in_cm⁻¹": 355, "highest_vibration_at_Γ_with_the_longitudinal_shift_in_cm⁻¹": 373}, "notes_on_the_results": {"notes": ["Electronic permittivity ε∞, with the ions held: 7.45 in the plane of a and b and 5.50 along c, with a mean of 6.80. Well below the gap and above the vibrations, the mean gives a refractive index of 2.607, and the birefringence is 0.385, with the lower index for a field along c.", "Born charges in e, as means over directions: Sn +4.01 (principal values +2.03, +5.00 and +5.00), S −2.00 (principal values −2.50, −2.50 and −1.02).", "Static permittivity, with the ions free and the cell held: 17.0 in the plane of a and b and 6.09 along c, with a mean of 13.3. Of the 6.54 that the ions add to the mean, 6.34 comes from the vibration at 218 cm⁻¹ (kinetic energy 65% S and 35% Sn). The polar vibrations' mean frequency, weighted by what each adds and taken over inverse squares, is 220 cm⁻¹.", "Optical vibrations at Γ, without the longitudinal shift, in cm⁻¹: 218* (×2), 221 (×2), 334, 355*. Those marked * are infrared-active. The lowest one's kinetic energy is 65% S and 35% Sn, and the highest one's 65% S and 35% Sn. With the field that a long polar wave brings, the highest frequency in any direction is 373 cm⁻¹."]}, "run_times": {"this_calculation": ["Our DFT code, HSE06+D3 DFPT Γ-point phonons with their ground state (3 atoms, 288 k-points): 77 s on 16 vCPUs (Intel Xeon).", "Our DFT code, HSE06 single point (3 atoms, 75 k-points): 4 s on 16 vCPUs (Intel Xeon).", "Our DFT code, HSE06 DFPT permittivity and Born charges with their ground state (3 atoms, 75 k-points, 600-point k-mesh for the field's response in a reduced basis, 48-point k-mesh for the exact exchange in that response): 2.1 min on 16 vCPUs (Intel Xeon).", "Together these used 56 vCPU-minutes."]}}